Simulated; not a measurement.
{"step": "CH3NH2* → CH3* + NH2*", "face": "TiSi(210)", "about": "Part of a network of reactions for the thermal atomic layer deposition of TiSi on itself. The slab was cut from the crystal at rev-vdW-DF2's lattice (a = 6.520, b = 3.632, c = 4.994 Å), and is 8.2 Å thick, with its lowest 56% of atoms held and Si outermost. In rev-vdW-DF2 it had the lowest surface energy of 38 endings of 9 low-index faces that aren't polar, each in its smallest cell, at chemical potentials midway between those of the film's equilibria with its two neighbouring solids. In rev-vdW-DF2's tests of this slab with Cl, CO and an adatom, a finer k-mesh than the energies' moved an energy of adsorption by up to 0.005 eV (0.3%), a wider cell (where the site was the same) by 0.006 eV (0.4%), and more held layers by 0.03 eV (1.6%), where the percentages are of those energies' mean size.", "method": "Plane-wave PAW DFT in our DFT code. rev-vdW-DF2 made the structures and vibrations, from starts that learned potentials proposed, and r²SCAN+rVV10, optB88-vdW and RPBE are single points on those structures. optB88-vdW is close kin to rev-vdW-DF2, so their agreement shows little, and RPBE has no dispersion, so it binds large fragments too weakly. A star marks what is adsorbed. Each fragment is alone in its cell on a clean face, where a film that grows is crowded and rough. Energies are electronic, with no zero-point energy unless they say so. The slab is Ti32Si32, with its lowest 36 atoms held, in a cell of 0.97 nm² by 25 Å, with a dipole correction. Its k-mesh is 2×2 shifted for structures and 3×3 shifted for energies, which are extrapolated from a Gaussian smearing of 0.2 eV. Each energy had a search for lower electronic states. rev-vdW-DF2's also tested for a magnet, and the other methods have spin only where it found one. Wavenumbers are with the slab held still, so by the reduced mass the stretch of a bond to one of its atoms is too low, by up to about half where that atom is much the lighter. Reactants and products are each at their lowest found, and apart, from runs that aren't among those timed here. Free molecules and solids were relaxed in rev-vdW-DF2 too, in cells and meshes of their own, and each method has one cutoff for them and the slab. Atoms count as bonded within 1.22 times the sum of their covalent radii plus 0.1 Å, and hollows of different stacking aren't told apart.", "search": "The learned potential PET-MAD began 18 scans and 40 guesses with the bonds half made, and refined the lowest, which it also tried at 24 other places. Another learned potential climbed from 32 copies of the lowest tops. DFT tried 4 of the lowest paths, and a lower one may exist. Moves between sites and conformers are taken to be faster than the step. One calculator jumped between all these structures, which is the likely cause of any warning on its trajectory's energy.", "known_errors": ["Against 15 barriers of small molecules on Ru, Rh, Ir and NiAl, derived from measurements (three are those of functionals that match molecular beams, one of them RPBE), the mean absolute error was 0.41 eV (46% of the mean size) in rev-vdW-DF2, 0.50 (55%) in r²SCAN+rVV10, 0.35 (39%) in optB88-vdW and 0.16 (18%) in RPBE. On average rev-vdW-DF2 put the 7 from the gas 0.56 eV (77%) too low, the 5 splittings on the surface 0.29 eV (31%) too low and the 3 recombinations 0.28 eV (22%) too high. In rev-vdW-DF2, 29 differences between them of over 0.2 eV (0.87 on average) were 58% off, and 86% had the right sign. So rev-vdW-DF2 missed our pass mark (0.2 eV and 25%, with differences under 50% off and 85% right in sign). RPBE met it. Trends between faces are barely tested. No measured case had a halogen, a precursor or a large ligand, or was on Mo or a silicide.", "A random 162 steps were searched again on PET-MAD alone, about three times as hard and from another seed. In rev-vdW-DF2 its top was over 0.1 eV lower (about 14% of a typical barrier) in 24, and that much higher in 11. Only 10 of the lower ones were converged saddles that lead to the products, and those were at most 0.5 eV lower.", "As a test of the program alone, VASP made r²SCAN+rVV10 single points on the same structures for 1099 steps of smaller fragments without spin. Its barriers differed from our DFT code's by a mean 0.004 eV (0.6% of their mean size), and by at most 0.03."], "outcome": "The top is a saddle that was converged on DFT's forces, with a negative curvature along its mode. DFT relaxations from its two sides gave the structures before and after it. Those could stop at 0.05 eV/Å, so either may be a shelf and no true minimum.", "top_above_the_reactants_eV": {"rev-vdW-DF2": 2.09, "r²SCAN+rVV10": 2.27, "optB88-vdW": 2.13, "RPBE": 2.38, "range": "0.29 eV, 13% of their mean size (0.18 eV without RPBE)"}, "top_above_the_free_molecule_eV": {"rev-vdW-DF2": 0.71, "r²SCAN+rVV10": 0.79, "optB88-vdW": 0.73, "RPBE": 1.59, "range": "0.88 eV, 92% of their mean size (0.08 eV without RPBE)", "signs": "agree"}, "reaction_energy_eV": {"rev-vdW-DF2": 0.0, "r²SCAN+rVV10": 0.01, "optB88-vdW": 0.06, "RPBE": 0.3, "range": "0.30 eV, of values near zero (0.06 eV without RPBE)", "signs": "too near zero to tell"}, "rates": {"about": "By transition-state theory, at kT/h over the highest in free energy of the top and the two sides, with no tunnelling, diffusion or count of equivalent paths. Where two fragments meet, a constant is per site, and is to be multiplied by both coverages. The adsorbate's atoms vibrate harmonically on a rigid slab, with imaginary modes and those under 50 cm⁻¹ raised to that, which understates the entropy of what is loosely bound.", "°C": [200, 300, 400], "forward": {"rev-vdW-DF2_zero_point_change_to_the_top_eV": -0.19, "rev-vdW-DF2_prefactor_over_the_top_at_300_°C_per_s": "1.4e+12", "log10_rate_constant_per_s": {"rev-vdW-DF2": [-8.2, -4.6, -2.1], "r²SCAN+rVV10": [-10.1, -6.1, -3.4], "optB88-vdW": [-8.7, -5.0, -2.4], "RPBE": [-11.3, -7.1, -4.2], "range": [3.1, 2.5, 2.1], "range_without_RPBE": [1.9, 1.5, 1.3]}}, "backward": {"rev-vdW-DF2_zero_point_change_to_the_top_eV": -0.05, "rev-vdW-DF2_prefactor_over_the_top_at_300_°C_per_s": "2.1e+13", "log10_rate_constant_per_s": {"rev-vdW-DF2": [-8.4, -4.6, -1.9], "r²SCAN+rVV10": [-10.2, -6.1, -3.1], "optB88-vdW": [-8.3, -4.5, -1.8], "RPBE": [-8.3, -4.5, -1.8], "range": [1.9, 1.6, 1.3], "range_without_RPBE": [1.9, 1.6, 1.3]}}, "from_the_gas": {"about": "Of an ideal gas that is trapped at every collision, and then either leaves or takes this step, on 15 sites a nm².", "collisions_per_site_and_s_at_10_Pa": [14000.0, 13000.0, 12000.0], "log10_chance_per_collision": {"rev-vdW-DF2": [-11.0, -9.7, -8.8], "r²SCAN+rVV10": [-11.8, -10.4, -9.4], "optB88-vdW": [-11.1, -9.8, -8.8], "RPBE": [-20.3, -17.4, -15.3], "range": [9.3, 7.7, 6.5], "range_without_RPBE": [0.8, 0.7, 0.6]}}}, "in_rev-vdW-DF2": {"apart": {"CH3NH2*": "N to 1 Ti", "CH3*": "C to 1 Si and 2 Ti; H to 1 Ti", "NH2*": "N to 1 Si and 1 Ti"}, "along_the_path": {"before": {"eV_against_the_top_on_the_structures_mesh": -2.08, "parting_C1–N5_Å": 1.48, "bonded": "N to 1 Ti"}, "top": {"eV_against_the_top_on_the_structures_mesh": 0.0, "parting_C1–N5_Å": 1.92, "bonded": "C to 1 Ti; H to 1 Ti; N to 1 Ti"}, "after": {"eV_against_the_top_on_the_structures_mesh": -1.38, "parting_C1–N5_Å": 2.95, "bonded": "C to 1 Si and 1 Ti; H to 1 Ti; N to 1 Ti"}}, "at_the_top": {"bonds_to_the_slab_Å": {"C1–Ti(s)": [2.48], "H4–Ti(s)": [1.82], "N5–Ti(s)": [2.03]}, "own_bonds_Å": {"C1–H2": 1.1, "C1–H3": 1.1, "C1–H4": 1.22, "N5–H6": 1.02, "N5–H7": 1.02}, "bader_charge_e": -0.46, "bader_charges_e": {"C1": -0.15, "H2": 0.03, "H3": 0.03, "H4": -0.09, "N5": -1.01, "H6": 0.37, "H7": 0.37}, "work_function_eV": {"clean": 4.59, "with_it": 3.83}, "d_band_centre_of_the_bonded_atoms_when_clean_eV": 1.05, "largest_move_of_a_slab_atom_Å": 0.25, "wavenumbers_cm-1": "444i 120 136 173 282 320 462 483 677 760 807 1093 1280 1294 1393 1467 1902 2944 3027 3376 3485", "structure_Å": "C1 0.00 0.00 1.57; H2 0.46 0.69 2.29; H3 -0.31 -0.94 2.05; H4 1.03 -0.39 1.05; N5 -1.73 0.79 1.81; H6 -1.53 1.56 2.45; H7 -2.27 0.07 2.30; Ti(s) 0.84 -0.19 -0.75; Ti(s) -1.83 1.00 -0.21"}}, "notes": ["No barrier was sought between the gas and its adsorbed state."], "run_times": ["a search for a fragment's poses with the learned potential PET-MAD (71 atoms): 167 s on 16 vCPUs (AMD EPYC).", "a search for a step's saddles with the learned potential PET-MAD (71 atoms): 750 s on 16 vCPUs (AMD EPYC).", "rev-vdW-DF2 search for a saddle and its ends in our DFT code, with the learned potential PET-MAD choosing the steps, 2 runs (71 atoms): 494 to 1,728 s each on 16 vCPUs (AMD EPYC, Intel Xeon).", "rev-vdW-DF2 relaxation of a slab in our DFT code (64 atoms): 52 s on 16 vCPUs (Intel Xeon).", "rev-vdW-DF2 single point on a slab in our DFT code, with a search for lower electronic states, 3 runs (64 to 71 atoms): 60 to 227 s each on 16 vCPUs (AMD EPYC, Intel Xeon).", "r²SCAN+rVV10 single point on a slab in our DFT code, with a search for lower electronic states, 2 runs (64 to 71 atoms): 245 to 346 s each on 16 vCPUs (Intel Xeon).", "optB88-vdW single point on a slab in our DFT code, with a search for lower electronic states, 2 runs (64 to 71 atoms): 71 to 72 s each on 16 vCPUs (Intel Xeon).", "RPBE single point on a slab in our DFT code, with a search for lower electronic states, 2 runs (64 to 71 atoms): 32 to 49 s each on 16 vCPUs (Intel Xeon).", "searches for saddles and their ends with a learned potential, and not DFT (71 atoms): 26 s on one shared H100.", "rev-vdW-DF2 force constants of an adsorbate by finite differences in our DFT code, 2 runs (71 atoms): 279 to 323 s each on 16 vCPUs (AMD EPYC, Intel Xeon)."]}